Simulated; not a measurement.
{"formula": "Ca2CoIrO6", "space_group": "P-1", "property": "phonon spectrum", "method": {"name": "harmonic phonons by finite displacements in r²SCAN+U", "program": "Our DFT code for the forces and phonopy 4.13 for the interpolation, with our own scripts for the force constants and sums", "known_error": "In our tests of r²SCAN, 11 of 136 crystals with a measured structure had an imaginary mode, and in 7 crystals whose lowest mode was at 20i to 73i cm⁻¹, VASP's lay within 9 cm⁻¹ of it."}, "notes": ["The force constants are from frozen waves at 8 distinct wavevectors, on a superlattice that is at least 10 Å across.", "The LO–TO splitting is from Born charges and ε∞ found by perturbation theory in our DFT code with PBEsol+U, on the crystal as relaxed in PBEsol+U, with a U of 3.32 eV on Co and 2.5 eV on Ir, so the longitudinal modes and the highest frequency are less sure than the rest.", "The zone's boundary is listed only where a wave doubles the cell.", "The dispersion's lines are in the reciprocal axes of the conventional cell, and run from Γ up to the wave that doubles the primitive cell. A point with * is interpolated, which is least sure for the lowest branches, and can make a real mode imaginary. At ζ = 0 the longitudinal modes have their shift for that direction.", "A negative frequency is an imaginary one.", "Wavevectors q are in the reciprocal axes of the conventional cell.", "The values leave out spin–orbit coupling.", "The remaining notes are on the crystal's structure and ground state.", "The crystal's structure is within 0.1 Å of space group C2/m.", "With spin–orbit coupling a gap in r²SCAN+U is usually too narrow, so it needn't be nearer the real one than the gap without.", "The magnetic orders were compared without spin–orbit coupling, which is strong on Ir, and can change which is lowest.", "r²SCAN+U can choose the wrong magnetic order, or give one to a crystal that really has none.", "With a U, an order of the d orbitals can distort a crystal far more than it really does."], "caution": "Some of these results are doubtful; see the notes after them.", "values": {"has_imaginary_modes": true, "most_imaginary_frequency_cm-1": -125, "most_imaginary_at": "q = (1/2, 1/2, 1/2)", "highest_frequency_cm-1": 733, "optical_frequencies_at_gamma_cm-1": [87, 108, 127, 182, 203, 204, 206, 215, 223, 229, 243, 250, 313, 318, 321, 345, 366, 393, 410, 422, 449, 551, 580, 594, 606, 646, 728], "frequencies_at_zone_boundary_cm-1": {"q = (1/2, 1/2, 1/2)": [-125, 64, 104, 118, 133, 149, 154, 165, 179, 194, 201, 209, 222, 275, 293, 315, 326, 339, 362, 379, 410, 439, 447, 461, 575, 612, 614, 656, 658, 716], "q = (1/2, 1/2, 0)": [-35, 87, 98, 114, 120, 125, 129, 158, 207, 219, 221, 234, 238, 247, 252, 313, 317, 349, 358, 367, 385, 434, 459, 467, 555, 562, 594, 620, 728, 728], "q = (0, 1/2, 0)": [40, 60, 87, 120, 122, 167, 179, 183, 191, 210, 221, 234, 251, 252, 261, 320, 322, 336, 372, 375, 408, 423, 425, 450, 548, 573, 592, 641, 712, 723], "q = (0, 0, 1/2)": [43, 65, 88, 112, 130, 133, 163, 173, 184, 186, 208, 228, 244, 256, 257, 298, 327, 343, 349, 379, 394, 406, 450, 487, 553, 575, 601, 616, 719, 721], "q = (1/2, 0, 1/2)": [60, 62, 83, 120, 121, 174, 175, 187, 194, 215, 219, 231, 250, 257, 260, 316, 317, 335, 372, 380, 407, 412, 424, 452, 550, 576, 594, 641, 707, 718], "q = (0, 1/2, 1/2)": [74, 89, 125, 134, 134, 143, 151, 153, 171, 198, 211, 226, 255, 262, 270, 300, 335, 355, 362, 383, 384, 403, 454, 460, 550, 602, 618, 645, 682, 695], "q = (1/2, 0, 0)": [78, 91, 123, 131, 139, 151, 152, 160, 163, 197, 208, 230, 254, 264, 274, 294, 322, 353, 359, 383, 387, 412, 455, 463, 564, 605, 622, 644, 685, 700]}, "dispersion_cm-1": {"(ζ, 0, 0)": {"ζ = 0": [0, 0, 0, 108, 125, 127, 183, 203, 204, 209, 215, 224, 229, 245, 252, 313, 318, 326, 346, 380, 393, 410, 448, 449, 551, 580, 594, 627, 686, 728], "ζ = 1/4*": [58, 70, 96, 119, 133, 152, 171, 177, 186, 202, 214, 216, 227, 251, 269, 300, 329, 331, 356, 387, 399, 402, 448, 459, 560, 588, 599, 629, 690, 727], "ζ = 1/2": [78, 91, 123, 131, 139, 151, 152, 160, 163, 197, 208, 230, 254, 264, 274, 294, 322, 353, 359, 383, 387, 412, 455, 463, 564, 605, 622, 644, 685, 700]}, "(0, ζ, 0)": {"ζ = 0": [0, 0, 0, 108, 116, 127, 184, 203, 204, 215, 215, 229, 230, 245, 250, 316, 318, 330, 354, 393, 400, 410, 423, 449, 551, 580, 596, 643, 665, 728], "ζ = 1/4*": [41, 56, 85, 105, 119, 153, 167, 188, 200, 209, 218, 228, 237, 253, 259, 314, 327, 343, 346, 393, 405, 414, 424, 449, 550, 574, 597, 642, 683, 731], "ζ = 1/2": [40, 60, 87, 120, 122, 167, 179, 183, 191, 210, 221, 234, 251, 252, 261, 320, 322, 336, 372, 375, 408, 423, 425, 450, 548, 573, 592, 641, 712, 723]}, "(0, 0, ζ)": {"ζ = 0": [0, 0, 0, 87, 108, 127, 183, 203, 205, 208, 215, 226, 229, 244, 252, 317, 318, 321, 347, 387, 393, 410, 449, 449, 551, 580, 605, 619, 680, 728], "ζ = 1/4*": [24, 56, 72, 109, 119, 152, 161, 171, 186, 194, 206, 225, 227, 259, 270, 309, 321, 332, 344, 388, 394, 409, 444, 473, 556, 569, 606, 617, 695, 729], "ζ = 1/2": [43, 65, 88, 112, 130, 133, 163, 173, 184, 186, 208, 228, 244, 256, 257, 298, 327, 343, 349, 379, 394, 406, 450, 487, 553, 575, 601, 616, 719, 721]}}, "density_of_states": {"bin_width_cm-1": 40, "percent_of_modes": [1, 4, 8, 9, 9, 10, 8, 4, 8, 7, 5, 6, 0, 2, 5, 5, 1, 4, 2], "percent_imaginary": 0.9}, "mean_frequency_cm-1": null, "zero_point_energy_meV_per_atom": null, "vibrational_entropy_J_per_K_mol_atoms": null, "isochoric_heat_capacity_J_per_K_mol_atoms": null}, "structure": {"cell": {"a": 5.422, "b": 5.446, "c": 5.488, "alpha": 90.52, "beta": 119.33, "gamma": 119.76}, "sites": [["Ca", "2i", 0.4819, 0.2475, 0.7315], ["Co", "1a", 0, 0, 0], ["Ir", "1g", 0, 0.5, 0.5], ["O", "2i", 0.0086, 0.8002, 0.3152], ["O", "2i", 0.1051, 0.7426, 0.8406], ["O", "2i", 0.4862, 0.6859, 0.6819]], "relaxed_in": "r²SCAN+U (U = 2.3 eV on Co)", "starting_structure": "a calculated one from the Alexandria database"}, "ground_state": {"method": "r²SCAN+U", "program": "our DFT code", "energy_above_hull_meV_per_atom": 33, "magnetic_order": "antiferromagnetic"}, "notes_on_the_results": {"notes": ["There are imaginary modes at 2 of the 8 wavevectors that were calculated. The lowest calculated mode is 125i cm⁻¹ at q = (1/2, 1/2, 1/2). It has 58% of its kinetic energy on O and 42% on Ca. O moves furthest. So the crystal would distort at 0 K, unless zero-point motion prevents it. Heat can make such a structure stable, which harmonic phonons can't show.", "The optical frequencies at Γ are without the shift of the longitudinal modes, which takes none above the highest.", "The sums over the modes don't count as values, since they need every mode to be real. With every imaginary mode, which is 0.9% of all, taken as a real one of the same size, the sums over the zone give a mean frequency of 326 cm⁻¹, a zero-point energy of 60.6 meV per atom, and at 298 K an entropy of 21.5 and a heat capacity of 19.8 J/(K·mol of atoms). The lowest gap in the spectrum runs from 487 to 548 cm⁻¹.", "The forces are those of its calculated antiferromagnetic order at 0 K.", "Its d or f orbitals are ordered, and how its modes split depends on which of their states the search found.", "The remaining notes are on the crystal's structure and ground state.", "The crystal's relaxation began in space group C2/m with 10 atoms in the primitive cell, and didn't keep that symmetry.", "Another structure of this formula, one from the Materials Project in space group P2_1/c, lies 26 meV per atom below the crystal.", "The crystal has moments on Ir, which has no U, and in our tests on such compounds the gap in r²SCAN+U was typically a third of HSE06's."]}, "run_times": {"this_property": ["Our DFT code, r²SCAN+U single point, 151 runs (spin-polarised): from 32 s (20 atoms, 256 k-points) to 4.8 min (40 atoms, 128 k-points) on 16 vCPUs, summing to 5.3 h.", "Our DFT code, PBEsol+U single point, 8 runs (20 atoms, spin-polarised): from 9 s to 17 s (both of those: 24 k-points, light settings) on 4 vCPUs (AMD EPYC), summing to 94 s.", "Our DFT code, PBEsol+U single point, 2 runs (20 atoms, spin-polarised): 23 s (192 k-points) and 35 s (180 k-points) on 16 vCPUs (Intel Xeon).", "Our DFT code, PBEsol+U search for the lowest filling of the orbitals, 2 runs (20 atoms, 12 k-points, spin-polarised, light settings): 7 to 52 s each on 4 vCPUs (AMD EPYC).", "Our DFT code, PBEsol+U relaxation (20 atoms, 90 k-points, spin-polarised, 6 steps): 24 s on 16 vCPUs (Intel Xeon).", "Our DFT code, PBEsol+U single point with band energies, 2 runs (20 atoms, 180 k-points, spin-polarised): 25 s (bands at 76 k-points) and 33 s (bands at 275 k-points) on 16 vCPUs (Intel Xeon).", "Our DFT code, PBEsol+U DFPT permittivity and Born charges with their ground state (20 atoms, 180 k-points, further k-points of its own for the field's response, spin-polarised): 15 min on 16 vCPUs (Intel Xeon).", "phonopy, phonon spectrum and thermal properties from given force constants (10 atoms): 4 s on 4 vCPUs (AMD EPYC).", "phonopy, phonon density of states from given force constants (10 atoms): 2 s on 4 vCPUs (AMD EPYC).", "phonopy, phonon dispersion from given force constants (10 atoms): 1 s on 4 vCPUs (AMD EPYC).", "Together these used 90 vCPU-hours."]}}